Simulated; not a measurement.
{"formula": "Fr4TlCl5", "space_group": "I4", "property": "refractive index and optical absorption", "method": {"name": "r²SCAN with spin–orbit coupling, by independent particles, with the shift that would give HSE06's gap without the coupling, and without excitons, local fields or phonons", "program": "dft", "known_error": "In our tests it missed 15 measured gaps of compounds of Tl, Pb or Bi by 0.4 eV on average, mostly too low, and eight refractive indices were 4% too high."}, "notes": ["Each transition is smeared by 0.1 eV, which limits how well an onset is placed.", "In our tests on five halides of Tl or Pb, HSE06's gap with the coupling was 0.4 to 1.0 eV narrower than the measured one.", "The remaining notes are on the crystal's structure and ground state.", "Nearly all the compounds of Fr from which the hull is built are copies of like elements' compounds, so a missing competing phase is likelier than usual.", "Without spin–orbit coupling, the gap in r²SCAN+rVV10 of a halide of Tl or Pb is typically about 10% too narrow.", "With spin–orbit coupling a gap in r²SCAN+rVV10 is usually too narrow, so it needn't be nearer the real one than the gap without."], "values": {"refractive_index_at_long_wavelengths": 1.71, "electronic_permittivity": 2.91, "refractive_index_at_589_nm": 1.74, "birefringence_at_long_wavelengths": 0.001, "birefringence_at_589_nm": 0.002, "abbe_number": 30, "onset_of_direct_absorption_at_1_per_μm_eV": 4.8, "onset_above_band_gap_eV": 0.02, "onset_of_direct_absorption_at_10_per_μm_eV": 4.8, "direct_absorption_at_589_nm_per_μm": 0, "efficiency_of_an_ideal_solar_cell_0.5_μm_thick_by_direct_absorption_percent": 0.0}, "structure": {"cell": {"a": 10.878, "c": 7.009}, "sites": [["Fr", "8c", 0.0939, 0.2977, 0], ["Tl", "2a", 0, 0, 0.5156], ["Cl", "2a", 0, 0, 0.0986], ["Cl", "8c", 0.0943, 0.2823, 0.5003]], "relaxed_in": "r²SCAN+rVV10", "starting_structure": "a guess, made by putting other elements into another crystal's structure, with its cell estimated from like compounds, by learned potentials and a fit to DFT's volumes"}, "ground_state": {"method": "r²SCAN+rVV10", "program": "dft", "energy_above_hull_meV_per_atom": 53, "magnetic_order": "none"}, "notes_on_the_results": {"notes": ["Every transition is moved up by 0.54 eV, which without the coupling would make the least direct gap 5.15 eV, as in HSE06. The coupling narrows r²SCAN's least direct gap by 0.35 eV, to 4.26 eV, which the shift makes 4.80 eV. It narrows r²SCAN's band gap by 0.34 eV, and the same change turns the 5.12 eV in HSE06 into 4.78 eV.", "All polarisations reach 1 per μm together, at 4.80 eV.", "Up to 12 eV, the mean ε₂, smoothed by 0.1 eV, has 5 peaks, of which the lowest in energy and the most prominent are 1.0 at 5.4 eV, 2.4 at 6.0 eV, 2.1 at 6.8 eV and 4.0 at 11.0 eV.", "Without the coupling, by the same functional and shift, absorption would reach 1 per μm at 5.15 eV, which is 0.03 eV above its band gap of 5.12 eV; the spread between polarisations would be 0.27 eV; the index at 589 nm would be 1.73; the Abbe number would be 33.1; a film's efficiency would be 0.0%."]}, "run_times": {"this_property": ["r²SCAN single point, 2 runs (10 atoms): 24 s (32 k-points) and 42 s (96 k-points) on 4 vCPUs (Intel Xeon).", "r²SCAN single point with band energies, 3 runs (10 atoms, 32 k-points): from 41 s (bands at 15 k-points) to 78 s (bands at 37 k-points) on 4 vCPUs (Intel Xeon), summing to 3.2 min.", "HSE06 single point with band energies (10 atoms, 3×3×3 k-mesh, bands at 7 k-points): 25 s on 32 vCPUs (Intel Xeon).", "r²SCAN+SOC single point with band energies (10 atoms, 32 k-points, with a search for the band edges over many further k-points): 5.0 min on 16 vCPUs (Intel Xeon).", "r²SCAN+SOC single point with independent-particle optics (10 atoms, 45 k-points, 1,215-point k-mesh for the optics, 138 empty bands): 54 min on 16 vCPUs (Intel Xeon).", "r²SCAN single point with independent-particle optics (10 atoms, 45 k-points, 1,215-point k-mesh for the optics, 69 empty bands): 4.0 min on 16 vCPUs (Intel Xeon).", "r²SCAN single point with independent-particle optics (10 atoms, 45 k-points, 69 empty bands, k·p interpolation between the k-points): 5.8 min on 4 vCPUs (Intel Xeon).", "Together these used 18 vCPU-hours."]}}